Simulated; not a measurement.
{"formula": "Sn2P2O7", "space_group": "P2_1/c", "property": "effective masses", "method": {"name": "r²SCAN without spin–orbit coupling or phonons, as the bare bands' conductivity masses, averaged over each edge's carriers at 300 K", "program": "The DFT code and BoltzTraP2 26.3.1", "known_error": "In our tests against HSE06 with spin–orbit coupling, r²SCAN's mean masses were 8% off for the electrons of 12 semiconductors and 13% off for the holes of nine, which were mostly too light."}, "notes": ["A carrier's mass is the harmonic mean over directions.", "The distance to the next band is the least at one k-point, among the states within 0.1 eV of the edge.", "Coordinates of k are in the reciprocal axes of the conventional cell.", "The remaining notes are on the crystal's structure and ground state.", "The gap in r²SCAN is typically 20 to 30% too narrow, by our tests."], "caution": "The crystal's structure or ground state is in some doubt; see the notes after the results.", "values": {"electron_mass_mₑ": 0.86, "electron_masses_by_direction_mₑ": {"at 19° from [101]": 0.66, "along b": 1.0, "at 3° from [10−1]": 1.0}, "electron_density_of_states_mass_mₑ": 1.4, "effective_density_of_conduction_states_at_300_K_per_cm3": 3.9e+19, "conduction_bottom_at": "zone-boundary point k = (0, 0, 0.5)", "distance_to_the_next_conduction_band_eV": 0.0, "hole_mass_mₑ": 1.7, "hole_masses_by_direction_mₑ": {"at 18° from [10−1]": 1.2, "along b": 1.5, "at 3° from [101]": 3.0}, "hole_density_of_states_mass_mₑ": 2.7, "effective_density_of_valence_states_at_300_K_per_cm3": 1.1e+20, "valence_top_at": "near k = (0.17, 0, −0.49)", "distance_to_the_next_valence_band_eV": 0.07}, "structure": {"cell": {"a": 5.227, "b": 9.661, "c": 7.443, "beta": 115.21}, "sites": [["Sn", "4e", 0.3535, 0.1178, 0.6408], ["P", "4e", 0.116, 0.6079, 0.3917], ["O", "2a", 0, 0, 0], ["O", "4e", 0.0846, 0.2302, 0.171], ["O", "4e", 0.1033, 0.5367, 0.2047], ["O", "4e", 0.4147, 0.6454, 0.5359]], "relaxed_in": "r²SCAN", "starting_structure": "a calculated one from the Materials Project"}, "ground_state": {"method": "r²SCAN", "program": "dft", "energy_above_hull_meV_per_atom": 16, "magnetic_order": "none"}, "notes_on_the_results": {"notes": ["The remaining notes are on the crystal's structure and ground state.", "The crystal lies 16 meV per atom above another structure of this formula, a measured one (COD 4000542) in space group P-1."]}, "run_times": {"this_property": ["r²SCAN single point with band energies, 6 runs (22 atoms, 36 k-points): from 9 s (bands at 52 k-points) to 23 s (bands at 320 k-points) on 16 vCPUs (AMD EPYC), summing to 94 s.", "r²SCAN single point with band energies (22 atoms, 36 k-points, bands at 2 k-points): 12 s on 4 vCPUs (AMD EPYC).", "BoltzTraP2, band interpolation and Boltzmann transport (22 atoms, 4 bands, 596 irreducible k-points): 14 s on 4 vCPUs (AMD EPYC).", "Together these used 27 vCPU-minutes."]}}